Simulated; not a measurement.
{"material": "amorphous Ga₀.₉In₀.₁O₁.₅ on Si", "family": "amorphous insulators on silicon, germanium and other cubic channels", "design": {"channel": "Si", "host": "Ga", "guest": "In", "share": 0.1, "nitrogen": 0}, "what": "one cell of amorphous Ga₀.₉In₀.₁O₁.₅", "formula": "Ga45In5O75", "method": "Quenched from the melt with the learned potential PET-MAD, which also gave the vibrations, and relaxed with its cell in r²SCAN (our DFT code). The gap with vibrations is from one snapshot, so its difference from the gap at rest is noisy. A gap is at Γ. It passes over one filled level for every 20 anions, and up to as many empty ones that are spread over fewer than ten atoms. The optical permittivity is from r²SCAN in VASP.", "check_against_measurements": {"summary": "This method failed its check, against internal photoemission from one group on 12 channels and photoemission from seven groups on silicon. Between channels, a change in the insulator's conduction edge over the channel's valence edge was 0.68 eV off (root mean square), where 0.5 was allowed and predicting no change gives 0.70. A change of insulator was 0.69 eV off for electrons, against 0.64, and 0.87 for holes, against 0.92. Without silica, both were about twice as far off as predicting no change. Against internal photoemission, the conduction edges of insulators other than silica lay 0.5 eV too low on silicon, on average, and 0.5 eV too high on germanium. Barriers for holes were 0.7 eV too high on average, and Al₂O₃'s and HfO₂'s on silicon 0.9 to 2.3 eV too high. Nine of the alloy channels weren't compared, SiGe among them. The channel's gap, which the barrier for electrons subtracts, is unchecked, as are the density, the permittivity and the bonds.", "properties": {}}, "caveats": ["By our own rule, a cell is partly crystallised if its cations' strongest Bragg peak is over half a perfect crystal's. Glassy ones have 0.15 to 0.4 of it, and some lie between.", "The hybrid's gaps of these glasses can miss those of real films by about 2 eV either way. Silica's is 9.9 eV against a measured 8.9 (Afanas'ev and Stesmans, 2000)."], "quench_ps": 14.4, "partly_crystallised": false, "density_g_cm3": 5.378, "optical_permittivity_zz": 3.684, "gap_ev": {"r2scan": 2.245, "hse06": 3.365, "dielectric_dependent_pbe0": 4.308, "dielectric_dependent_pbe0_with_vibrations": 4.123}, "cations": {"Ga": {"anions_around": 4.6, "median_bond_angstrom": 1.895}, "In": {"anions_around": 4.8, "median_bond_angstrom": 2.138}}, "largest_force_left_ev_angstrom": 0.03, "structure_from_learned_potential": {"lattice_angstrom": [[11.514, 0.0, 0.0], [0.0, 11.514, 0.0], [0.0, 0.0, 11.514]], "sites_fractional": [["O", 0.2765, 0.8371, 0.1367], ["O", 0.8526, 0.8372, 0.2288], ["In", 0.6211, 0.1376, 0.0933], ["O", 0.9611, 0.1082, 0.906], ["Ga", 0.9012, 0.6841, 0.2508], ["O", 0.0189, 0.1153, 0.3313], ["O", 0.7806, 0.2031, 0.9877], ["Ga", 0.6339, 0.7455, 0.8905], ["Ga", 0.7534, 0.6382, 0.6905], ["O", 0.4822, 0.1501, 0.4647], ["O", 0.2195, 0.2429, 0.4705], ["O", 0.1574, 0.432, 0.7848], ["Ga", 0.1089, 0.5272, 0.631], ["Ga", 0.9976, 0.7493, 0.5946], ["O", 0.3363, 0.6367, 0.7901], ["Ga", 0.7955, 0.0697, 0.8836], ["O", 0.3732, 0.028, 0.8767], ["In", 0.0561, 0.2588, 0.5684], ["O", 0.5107, 0.0647, 0.7107], ["Ga", 0.3724, 0.2613, 0.5081], ["O", 0.8795, 0.2914, 0.183], ["O", 0.2721, 0.7729, 0.4139], ["O", 0.2019, 0.1554, 0.2094], ["Ga", 0.158, 0.6623, 0.3607], ["O", 0.6895, 0.9993, 0.1887], ["O", 0.2102, 0.7035, 0.9556], ["Ga", 0.4721, 0.604, 0.712], ["O", 0.2652, 0.8477, 0.693], ["O", 0.5744, 0.296, 0.0122], ["O", 0.4132, 0.4004, 0.1537], ["O", 0.8984, 0.8598, 0.6841], ["Ga", 0.3169, 0.4067, 0.7266], ["Ga", 0.9189, 0.8228, 0.8465], ["O", 0.8085, 0.3902, 0.3831], ["O", 0.0159, 0.3187, 0.4007], ["O", 0.4715, 0.8817, 0.5494], ["Ga", 0.8547, 0.9972, 0.6069], ["Ga", 0.3372, 0.7927, 0.5628], ["O", 0.6092, 0.6218, 0.7857], ["O", 0.3156, 0.2278, 0.0062], ["Ga", 0.6992, 0.328, 0.9153], ["O", 0.3938, 0.4339, 0.8745], ["Ga", 0.322, 0.5734, 0.937], ["In", 0.6585, 0.7017, 0.4155], ["O", 0.8548, 0.566, 0.15], ["O", 0.8815, 0.9274, 0.4504], ["Ga", 0.6241, 0.3866, 0.6462], ["O", 0.6749, 0.7394, 0.5867], ["Ga", 0.8746, 0.9061, 0.0862], ["O", 0.4121, 0.6172, 0.0638], ["Ga", 0.6149, 0.8823, 0.6218], ["O", 0.9862, 0.4221, 0.6032], ["Ga", 0.8616, 0.4993, 0.5019], ["Ga", 0.8928, 0.2356, 0.3365], ["O", 0.1794, 0.0878, 0.7612], ["O", 0.2196, 0.4812, 0.0292], ["O", 0.0897, 0.669, 0.7108], ["O", 0.0913, 0.8746, 0.5378], ["O", 0.8884, 0.6322, 0.6013], ["O", 0.1727, 0.0326, 0.0316], ["O", 0.8009, 0.1029, 0.7277], ["Ga", 0.8035, 0.4332, 0.2262], ["Ga", 0.6497, 0.1424, 0.6771], ["O", 0.5161, 0.785, 0.1817], ["O", 0.9687, 0.7905, 0.0187], ["O", 0.293, 0.0414, 0.5757], ["Ga", 0.5436, 0.9307, 0.235], ["Ga", 0.0309, 0.9827, 0.4268], ["O", 0.174, 0.3699, 0.2205], ["O", 0.8193, 0.6905, 0.8386], ["O", 0.4409, 0.3702, 0.4059], ["Ga", 0.3332, 0.0629, 0.0288], ["In", 0.3937, 0.5353, 0.4561], ["O", 0.4775, 0.454, 0.648], ["Ga", 0.5247, 0.9697, 0.8587], ["Ga", 0.4042, 0.7824, 0.0654], ["Ga", 0.1951, 0.7506, 0.8006], ["O", 0.4651, 0.0314, 0.1116], ["O", 0.5931, 0.2267, 0.2636], ["O", 0.6909, 0.0114, 0.5677], ["O", 0.4049, 0.9652, 0.3265], ["In", 0.5767, 0.6153, 0.1568], ["O", 0.0022, 0.5677, 0.9704], ["O", 0.6468, 0.4515, 0.1913], ["Ga", 0.7746, 0.9586, 0.3308], ["Ga", 0.1566, 0.9736, 0.6472], ["O", 0.7985, 0.4441, 0.9213], ["Ga", 0.1443, 0.2518, 0.3304], ["Ga", 0.3481, 0.102, 0.7287], ["O", 0.0738, 0.6285, 0.4867], ["O", 0.0597, 0.2985, 0.0049], ["O", 0.6331, 0.0638, 0.9243], ["Ga", 0.2791, 0.4844, 0.1822], ["O", 0.5376, 0.5915, 0.3441], ["O", 0.279, 0.5688, 0.3137], ["O", 0.6896, 0.6713, 0.0225], ["O", 0.7256, 0.4977, 0.6026], ["O", 0.6394, 0.8759, 0.3663], ["O", 0.0659, 0.6753, 0.2231], ["O", 0.6299, 0.8687, 0.7802], ["O", 0.8153, 0.9172, 0.9367], ["Ga", 0.4168, 0.0101, 0.4788], ["Ga", 0.9299, 0.2035, 0.0449], ["Ga", 0.1897, 0.2705, 0.0945], ["O", 0.0778, 0.8794, 0.8274], ["Ga", 0.0824, 0.6863, 0.0534], ["O", 0.9439, 0.0498, 0.1249], ["O", 0.3531, 0.2574, 0.6718], ["O", 0.8225, 0.6268, 0.3778], ["O", 0.0124, 0.0814, 0.578], ["O", 0.7797, 0.1259, 0.3771], ["O", 0.1263, 0.9264, 0.2984], ["O", 0.429, 0.6652, 0.571], ["Ga", 0.4273, 0.3418, 0.9991], ["Ga", 0.0929, 0.0377, 0.1865], ["O", 0.6436, 0.2888, 0.7716], ["O", 0.6567, 0.2565, 0.5558], ["Ga", 0.0884, 0.4413, 0.9294], ["Ga", 0.6358, 0.1869, 0.4139], ["Ga", 0.2798, 0.8752, 0.2879], ["Ga", 0.0971, 0.0304, 0.889], ["Ga", 0.8309, 0.5859, 0.9793], ["Ga", 0.5272, 0.3703, 0.2647], ["O", 0.4908, 0.821, 0.9371], ["O", 0.2574, 0.475, 0.5863]]}, "structure_after_r2scan": {"lattice_angstrom": [[11.492, 0.186, 0.15], [0.186, 11.688, 0.16], [0.15, 0.16, 11.298]], "sites_fractional": [["O", 0.2981, 0.887, 0.1164], ["O", 0.8581, 0.8319, 0.232], ["In", 0.6244, 0.1383, 0.0902], ["O", 0.9561, 0.1238, 0.8964], ["Ga", 0.9011, 0.6787, 0.2529], ["O", 0.0193, 0.1042, 0.327], ["O", 0.7769, 0.2075, 0.9892], ["Ga", 0.6411, 0.7504, 0.8859], ["Ga", 0.7543, 0.6391, 0.6903], ["O", 0.4795, 0.1484, 0.4645], ["O", 0.2224, 0.2435, 0.476], ["O", 0.1574, 0.4332, 0.7893], ["Ga", 0.1069, 0.527, 0.6388], ["Ga", 0.9992, 0.7469, 0.5943], ["O", 0.3373, 0.6383, 0.7948], ["Ga", 0.7963, 0.08, 0.8786], ["O", 0.3683, 0.0221, 0.8782], ["In", 0.063, 0.2489, 0.5881], ["O", 0.5066, 0.0722, 0.7087], ["Ga", 0.374, 0.2643, 0.5095], ["O", 0.8799, 0.2902, 0.1847], ["O", 0.2822, 0.7676, 0.3995], ["O", 0.2124, 0.1294, 0.2201], ["Ga", 0.1603, 0.6678, 0.356], ["O", 0.7064, 0.9902, 0.1732], ["O", 0.2065, 0.7122, 0.9603], ["Ga", 0.4739, 0.6061, 0.7126], ["O", 0.2685, 0.8454, 0.6895], ["O", 0.5728, 0.3019, 0.0165], ["O", 0.4055, 0.4001, 0.156], ["O", 0.8988, 0.8577, 0.6819], ["Ga", 0.3191, 0.4096, 0.7303], ["Ga", 0.9178, 0.8272, 0.8463], ["O", 0.8158, 0.391, 0.3872], ["O", 0.0137, 0.293, 0.4159], ["O", 0.4723, 0.8833, 0.5504], ["Ga", 0.8529, 0.9964, 0.604], ["Ga", 0.3408, 0.7934, 0.5542], ["O", 0.6088, 0.6288, 0.785], ["O", 0.3253, 0.2155, 0.0121], ["Ga", 0.6971, 0.3352, 0.9159], ["O", 0.3836, 0.4346, 0.8828], ["Ga", 0.3188, 0.5767, 0.9471], ["In", 0.654, 0.7028, 0.4155], ["O", 0.8524, 0.5649, 0.1532], ["O", 0.8839, 0.9248, 0.4506], ["Ga", 0.6266, 0.3885, 0.6409], ["O", 0.6833, 0.7457, 0.5832], ["Ga", 0.8609, 0.9107, 0.0874], ["O", 0.4141, 0.6283, 0.0611], ["Ga", 0.6176, 0.8865, 0.6153], ["O", 0.9945, 0.4193, 0.6046], ["Ga", 0.8665, 0.4984, 0.5055], ["Ga", 0.8911, 0.2328, 0.3421], ["O", 0.1721, 0.1042, 0.7542], ["O", 0.2069, 0.4955, 0.0408], ["O", 0.091, 0.6711, 0.7165], ["O", 0.0992, 0.8694, 0.5377], ["O", 0.8956, 0.6256, 0.6102], ["O", 0.1641, 0.0577, 0.0274], ["O", 0.8, 0.1057, 0.7177], ["Ga", 0.802, 0.4314, 0.2282], ["Ga", 0.6453, 0.1474, 0.6795], ["O", 0.5124, 0.7853, 0.1861], ["O", 0.9621, 0.7912, 0.0121], ["O", 0.2888, 0.0413, 0.5799], ["Ga", 0.5488, 0.9286, 0.2295], ["Ga", 0.0342, 0.9741, 0.4279], ["O", 0.1661, 0.3412, 0.2189], ["O", 0.8137, 0.6979, 0.84], ["O", 0.4432, 0.3723, 0.407], ["Ga", 0.3352, 0.0436, 0.0388], ["In", 0.3925, 0.5367, 0.456], ["O", 0.4793, 0.4577, 0.6537], ["Ga", 0.5281, 0.9768, 0.8546], ["Ga", 0.4115, 0.7877, 0.0601], ["Ga", 0.1995, 0.749, 0.7985], ["O", 0.4792, 0.033, 0.113], ["O", 0.5934, 0.2192, 0.2622], ["O", 0.6881, 0.0175, 0.5607], ["O", 0.4055, 0.9661, 0.3279], ["In", 0.5717, 0.6125, 0.1595], ["O", 0.996, 0.5663, 0.9658], ["O", 0.6443, 0.448, 0.1951], ["Ga", 0.7793, 0.9554, 0.3286], ["Ga", 0.1508, 0.97, 0.6538], ["O", 0.794, 0.4485, 0.9216], ["Ga", 0.144, 0.2281, 0.3384], ["Ga", 0.3414, 0.1054, 0.7305], ["O", 0.0759, 0.6348, 0.4867], ["O", 0.0618, 0.2941, 0.0068], ["O", 0.6317, 0.0756, 0.9131], ["Ga", 0.2587, 0.4618, 0.1938], ["O", 0.5372, 0.5972, 0.3468], ["O", 0.2695, 0.5558, 0.3157], ["O", 0.686, 0.6716, 0.0256], ["O", 0.7258, 0.5008, 0.602], ["O", 0.641, 0.8793, 0.3633], ["O", 0.0654, 0.6702, 0.2188], ["O", 0.6386, 0.8777, 0.775], ["O", 0.8166, 0.9286, 0.9312], ["Ga", 0.4131, 0.0128, 0.4802], ["Ga", 0.9268, 0.2045, 0.0447], ["Ga", 0.188, 0.2376, 0.0934], ["O", 0.0796, 0.8968, 0.8169], ["Ga", 0.0727, 0.679, 0.0473], ["O", 0.941, 0.0471, 0.1194], ["O", 0.3534, 0.2616, 0.676], ["O", 0.8227, 0.6251, 0.3849], ["O", 0.0137, 0.0722, 0.5797], ["O", 0.7804, 0.1212, 0.3702], ["O", 0.1241, 0.9107, 0.2908], ["O", 0.4344, 0.666, 0.5663], ["Ga", 0.422, 0.3359, 0.0033], ["Ga", 0.0871, 0.0308, 0.1851], ["O", 0.6476, 0.2928, 0.771], ["O", 0.65, 0.2585, 0.5515], ["Ga", 0.0888, 0.4389, 0.9384], ["Ga", 0.6346, 0.1758, 0.4167], ["Ga", 0.2845, 0.8848, 0.2811], ["Ga", 0.0918, 0.0426, 0.8848], ["Ga", 0.8264, 0.5862, 0.9795], ["Ga", 0.5249, 0.3611, 0.2596], ["O", 0.5008, 0.8299, 0.9339], ["O", 0.2602, 0.4824, 0.5894]]}, "run_times": ["r²SCAN and HSE06 on the channel's crystal in our DFT code (8 atoms): 26 s on 16 vCPUs (Intel Xeon).", "melt, quench and vibrations of the glass with PET-MAD, 6 runs (125 atoms): 2,489 to 2,679 s each on 4 vCPUs (AMD EPYC).", "r²SCAN relaxation of the glass in our DFT code, 6 runs (125 atoms): 216 to 1,384 s each on 16 vCPUs (AMD EPYC, Intel Xeon).", "levels of the glass in our DFT code, once with HSE06 and twice with dielectric-dependent PBE0, 6 runs (125 atoms): 397 to 1,315 s each on 16 vCPUs (AMD EPYC, Intel Xeon).", "melt and quench of the insulator on the channel with PET-MAD, 10 runs (239 atoms): 764 to 2,021 s each on 16 vCPUs (AMD EPYC, Intel Xeon).", "r²SCAN relaxation of the stack in our DFT code, 10 runs (239 atoms): 159 to 320 s each on 16 vCPUs (AMD EPYC, Intel Xeon)."]}